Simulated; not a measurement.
{"formula": "PaCl4F", "space_group": "I4/m", "property": "orbital make-up of the electronic states", "method": {"name": "r²SCAN+rVV10, with Löwdin's projections of the states", "program": "our DFT code", "known_error": "In our tests on 61 crystals, our DFT code and VASP agreed within 0.05 eV on a centre and 1 point on a share nine times in ten, but another choice of orbitals often changes a share by 10 to 60% of itself, and typically moves a centre by 0.1 eV, or by 0.3 for an early metal's d and 0.7 for a metal's p."}, "notes": ["Our DFT code projects the states on free atoms' orbitals, made orthogonal by Löwdin's method, and our own script averages over energy, so counts and shares are approximate.", "A shell's centre is the mean energy of the middle 80% of its filled states, over all its element's atoms, and its marks are the means around their 10% and 90% points. Its count includes its share of the bonds, so a formally empty shell has one too.", "What a shell has below the lowest energy that is counted, as in the 2s bands of N, O and F, is left out, so its count can be short.", "Energies are from the valence-band top, and states are counted down to −12 eV. A shell may have gaps between its marks, so its centre is a mean and needn't be a level. Weight in a distant band can pull a mark far out, and the centre too.", "In reality the 5f states of Pa are much changed by spin–orbit coupling and by correlation, which are left out, so their figures are only a rough guide.", "The shares of the highest filled and the lowest empty state are means over any states that are degenerate with them. Those within 0.3 eV can differ, since a flatter band nearby can outweigh that state.", "The rest of the states lies in shells that aren't named, such as most elements' outer s, or in no orbital, as between the atoms. Most metals' empty p shells aren't projected on, so their neighbours' counts and shares take in part of that weight.", "The d shell of Pa is wide enough to take in part of the neighbours' states, so its weight in the filled states can be too high.", "The remaining notes are on the crystal's structure and ground state.", "Few compounds of Pa have been made, so a missing competing phase is likelier than usual.", "Where empty 5f levels set the gap, that in r²SCAN+rVV10 can be far narrower than a hybrid functional's, and we haven't tested it against measurement.", "With spin–orbit coupling a gap in r²SCAN+rVV10 is usually too narrow, so it needn't be nearer the real one than the gap without."], "values": {"filled_shells": {"Pa 6d": {"electrons_per_atom": 1.7, "centre_eV": -2.44, "lower_mark_eV": -5.1, "upper_mark_eV": -0.8}, "Pa 5f": {"electrons_per_atom": 1.5, "centre_eV": -1.17, "lower_mark_eV": -4.0, "upper_mark_eV": -0.5}, "Cl 3p": {"electrons_per_atom": 5.2, "centre_eV": -1.18, "lower_mark_eV": -2.5, "upper_mark_eV": -0.3}, "F 2p": {"electrons_per_atom": 5.4, "centre_eV": -4.77, "lower_mark_eV": -5.9, "upper_mark_eV": -4.3}}, "shares_within_0.3_eV_of_the_valence_band_top_percent": {"Cl 3p": 98, "Pa 5f": 1, "the rest": 1}, "shares_within_0.3_eV_of_the_conduction_band_bottom_percent": {"Pa 5f": 97, "Cl 3p": 2, "the rest": 1}, "shares_of_the_highest_filled_state_percent": {"Cl 3p": 97, "Pa 5f": 2, "the rest": 1}, "shares_of_the_lowest_empty_state_percent": {"Pa 5f": 99, "the rest": 1}}, "structure": {"cell": {"a": 8.584, "c": 4.516}, "sites": [["Pa", "2a", 0, 0, 0], ["Cl", "8h", 0.0797, 0.2799, 0], ["F", "2b", 0, 0, 0.5]], "relaxed_in": "r²SCAN+rVV10", "starting_structure": "a calculated one from the Alexandria database"}, "ground_state": {"method": "r²SCAN+rVV10", "program": "our DFT code", "energy_above_hull_meV_per_atom": 23, "magnetic_order": "none"}, "run_times": {"this_property": ["Our DFT code, r²SCAN+rVV10 single point with density of states (6 atoms, 7×7×7 k-mesh, 14×14×14 k-mesh for the density of states): 29 s on 16 vCPUs (Intel Xeon)."]}}